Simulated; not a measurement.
{"formula": "In2SnSe", "space_group": "I-42d", "property": "Raman spectrum", "method": {"name": "harmonic modes at Γ, from force constants by displacements in r²SCAN+rVV10", "program": "The DFT code, with our own scripts for the modes and their symmetries", "known_error": "In our tests on 8 metals, half of 23 measured Raman lines were met within 2.1%, but three were 13 to 15% off."}, "notes": ["Only a few kinds of bond are examined in naming a mode's motion, so it may also stretch others.", "The lines' areas aren't calculated.", "The k-points can move a metal's low modes far: in our tests a denser mesh raised one by half in one metal, and made a large imaginary one real in another.", "The values leave out spin–orbit coupling."], "caution": "Some of these results are doubtful; see the notes after them.", "values": {"lines_allowed_by_symmetry": 13, "strongest_line_cm-1": null, "strongest_line_percent_of_area": null, "strongest_line_efficiency_1e-9_per_cm_per_sr": null, "total_efficiency_1e-9_per_cm_per_sr": null, "lines": [{"frequency_cm-1": 37, "symmetry": "E", "kinetic_energy_and_motion": "In 61%, Sn 30%"}, {"frequency_cm-1": 48, "symmetry": "E", "kinetic_energy_and_motion": "In 71%, Sn 18%"}, {"frequency_cm-1": 57, "symmetry": "B2", "kinetic_energy_and_motion": "In 64%, Sn 23%"}, {"frequency_cm-1": 61, "symmetry": "B1", "kinetic_energy_and_motion": "In 62%, Sn 31%"}, {"frequency_cm-1": 129, "symmetry": "A1", "kinetic_energy_and_motion": "In 100%"}, {"frequency_cm-1": 134, "symmetry": "E", "kinetic_energy_and_motion": "Se 69%, Sn 31%; stretches In–Se"}, {"frequency_cm-1": 136, "symmetry": "B1", "kinetic_energy_and_motion": "Se 88%; stretches In–Se"}, {"frequency_cm-1": 144, "symmetry": "B2", "kinetic_energy_and_motion": "Se 68%, In 32%; stretches In–Se"}, {"frequency_cm-1": 157, "symmetry": "E", "kinetic_energy_and_motion": "Se 74%, In 25%; stretches In–Se"}, {"frequency_cm-1": 174, "symmetry": "B1", "kinetic_energy_and_motion": "Sn 58%, In 37%"}, {"frequency_cm-1": 174, "symmetry": "E", "kinetic_energy_and_motion": "In 43%, Sn 40%, Se 17%"}, {"frequency_cm-1": 193, "symmetry": "E", "kinetic_energy_and_motion": "Sn 52%, In 47%"}, {"frequency_cm-1": 198, "symmetry": "B2", "kinetic_energy_and_motion": "In 51%, Sn 49%"}], "optical_modes_by_where_symmetry_allows_them": {"Raman": "A1 + 3B1", "Raman and infrared": "3B2 + 6E", "neither Raman nor infrared": "2A2"}}, "structure": {"cell": {"a": 6.34, "c": 12.959}, "sites": [["In", "8d", 0.2526, 0.25, 0.125], ["Sn", "4a", 0, 0, 0], ["Se", "4b", 0, 0, 0.5]], "relaxed_in": "r²SCAN+rVV10", "starting_structure": "a calculated one from the Alexandria database"}, "ground_state": {"method": "r²SCAN+rVV10", "program": "dft", "energy_above_hull_meV_per_atom": 54, "magnetic_order": "none"}, "notes_on_the_results": {"notes": ["In r²SCAN+rVV10 the crystal has no gap, so any laser would be in resonance.", "A separate calculation of its harmonic spectrum, by frozen waves, found no imaginary mode at its own wavevectors.", "The remaining notes are on the crystal's structure and ground state.", "The ground state's bands, in r²SCAN+rVV10, touch or overlap only slightly, and that functional can close a real gap."]}, "run_times": {"this_property": ["r²SCAN+rVV10 finite-difference Γ-point phonons with their ground state (8 atoms, 392 k-points): 3.1 min on 16 vCPUs (AMD EPYC)."]}}